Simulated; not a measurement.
{"formula": "Sc2Fe2Si2C", "space_group": "C2/m", "property": "Bader charges", "method": {"name": "r²SCAN, with Bader's analysis of the density", "program": "our DFT code", "known_error": "In our tests on over 100 crystals, our DFT code's and VASP's mean charges of an element differed by 0.01 e in the median, and by about 0.3 e at most, in perchlorates, where our DFT code's match a calculation with all the electrons."}, "notes": ["A Bader charge is not an oxidation state: in a salt it's usually smaller, and in an alloy it also counts how the atoms share the space.", "Our own script averages the atoms' charges, and gives any maximum of the density on a bond between two like atoms of a non-metal or metalloid to those atoms.", "Electrons between the atoms, as in an electride, count as an atom's unless the density has a maximum there."], "caution": "The crystal's structure or ground state is in some doubt; see the notes after the results.", "values": {"mean_charges_e": {"Sc": 1.63, "Fe": -0.38, "Si": -0.55, "C": -1.42}, "mean_basin_volumes_Å3": {"Sc": 10.6, "Fe": 13.3, "Si": 17.5, "C": 12.5}}, "structure": {"cell": {"a": 10.14, "b": 3.766, "c": 6.38, "beta": 128.71}, "sites": [["Sc", "4i", 0.441, 0, 0.7111], ["Fe", "4i", 0.2044, 0, 0.1009], ["Si", "4i", 0.1537, 0, 0.6996], ["C", "2a", 0, 0, 0]], "relaxed_in": "r²SCAN", "starting_structure": "a calculated one, made by putting other elements into a structure from the Materials Project or the Crystallography Open Database and relaxing it with the learned potential PET-OMat"}, "ground_state": {"method": "r²SCAN", "program": "our DFT code", "energy_above_hull_meV_per_atom": 0, "magnetic_order": "antiferromagnetic", "kind_of_order_is_decided_in_this_method": false}, "notes_on_the_results": {"notes": ["The remaining notes are on the crystal's structure and ground state.", "The magnetic order is undecided, since the lowest states are too close to rank with confidence. DFT often gives a metal weak moments that the real one lacks, so this one's may not be real."]}, "run_times": {"this_property": ["Our DFT code, r²SCAN single point with Bader charges (14 atoms, 576 k-points, spin-polarised): 79 s on 16 vCPUs (AMD EPYC)."]}}